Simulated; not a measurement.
{"material": "Y₅Sn₃ on 4H-SiC(000-1)", "family": "contacts to silicon carbide", "design": {"semiconductor": "4H-SiC", "face": "(000-1)", "contact": "Y5Sn3"}, "name": "Y₅Sn₃ on 4H-SiC(000-1)", "semiconductor": "4H-SiC", "semiconductor_face": "(000-1)", "contact": "Y5Sn3", "contact_structure": "relaxed from COD 1527516", "contact_space_group": "P6_3/mcm", "spin": "none, so any magnetic order is left out", "terminating_element": null, "segregated_element": null, "method": "Periodic cells of alternating semiconductor and contact, each with two interfaces and its own orientation of the contact, which takes the strain. The learned potential PET-MAD chose each cell's endings and arrangement. Our DFT code then relaxed all but the semiconductor's middle in r²SCAN (PAW, 480 eV). A barrier joins r²SCAN's Fermi level to the bulk's HSE06 band edges through the electrostatic potential in that middle, with spin–orbit coupling in the valence edge. It is the named face's, and the interface energy is the mean of that face's and the opposite one's. The interface energy is against the bulk semiconductor and the strained contact, whose strain energy is the learned potential's, at the chemical potentials given, which are in the middle of any range that is left free, and against the pure element for any added atoms. That with no reservoir has each cell at the potentials that favour it least, of those that the two crystals allow. A relaxation has settled once its forces are under 0.12 eV/Å and the next step promises under 0.03 eV, or once they are under 0.35 eV/Å and two steps have gained under 0.03 eV.", "check_against_measurements": {"summary": "This method failed its comparison with measurements on such contacts. Against 8 published barriers of cleanly laid or reacted contacts on bare 6H-SiC, it was 0.39 eV off (root mean square), and 0.18 eV too high on average. Seven more, on oxygen-covered 3C-SiC, were 0.71 eV too low. Over all 15, the difference between two contacts was 0.51 eV off, which is worse than the 0.41 eV of predicting none, and had the right sign in only 12 of 23 pairs that differ by 0.2 eV or more. Most compounds, and interface energies, are unchecked. The calculated gaps are 0.11 to 0.14 eV under the measured ones in Hara's thesis (Kyoto University). So these values are this method's, and aren't known to be a real contact's.", "properties": {}}, "notes": ["on this polar face the barrier is rough, as the potential's slope in the semiconductor's middle is followed in a straight line to the face", "every interface is clean and at 0 K; the search lets the outer 3 to 4 Å of each crystal mix, which for a reactive metal can take up most or all of the contact, as that may be only 11 Å thick", "the search is short and can miss the lowest arrangement, and the barriers have no image lowering or band bending", "the k-mesh is shifted to leave out the zone's centre, so states at a band's very edge aren't sampled; a negative barrier means that the Fermi level lies in the band, and its size is rough", "VASP supplied the band edges' small steps from the k-mesh to the true extrema, and the spin–orbit shift", "the search could add or remove outer atoms, so the element that meets the contact needn't be the one that usually ends this face"], "caution": "Some of these results are doubtful; see the notes after them.", "electron_barrier_eV": 1.68, "hole_barrier_eV": 1.46, "hse06_band_gap_eV": 3.14, "interface_energy_J_per_m2": 1.81, "interface_energy_with_no_reservoir_J_per_m2": 2.09, "values_are": "means over the cells", "cells_without_a_result": 0, "barrier_standard_error_eV": 0.27, "barrier_standard_error_is": "from the 0.27 eV by which such a contact's cells usually scatter", "chemical_potentials_against_the_elements_eV": {"Si": -0.36, "C": -0.36, "Y": -0.75, "Sn": -1.25}, "cells": [{"contact_face": "(0001)", "contact_strains_percent": [3.0, 3.0], "area_angstrom2": 73.7, "formula": "C82Si83Sn15Y28", "electron_barrier_eV": 1.68, "hole_barrier_eV": 1.46, "interface_energy_J_per_m2": 1.81, "rough_electron_barrier_at_the_opposite_face_eV": 1.59, "k_mesh": [4, 4, 1], "largest_force_eV_per_angstrom": 0.104, "relaxation_settled": true, "thickest_mixed_layer_angstrom": 1.5, "contact_atoms": 43, "contact_atoms_over_3.6_angstrom_from_the_semiconductors": 26, "structure_from_the_learned_potential": {"lattice_angstrom": [[9.227, 0.0, 0.0], [4.614, 7.991, 0.0], [-1.289, -0.768, 40.4]], "species": ["Sn", "Sn", "Y", "Y", "Sn", "Y", "Sn", "Y", "Y", "Si", "Sn", "Y", "Y", "C", "Y", "Si", "Si", "Si", "Si", "Si", "Si", "Si", "Si", "C", "C", "C", "C", "C", "C", "C", "C", "C", "Si", "Si", "Si", "Si", "Si", "Si", "Si", "Si", "Si", "C", "C", "C", "C", "C", "C", "C", "C", "C", "Si", "Si", "Si", "Si", "Si", "Si", "Si", "Si", "Si", "C", "C", "C", "C", "C", "C", "C", "C", "C", "Si", "Si", "Si", "Si", "Si", "Si", "Si", "Si", "Si", "C", "C", "C", "C", "C", "C", "C", "C", "C", "Si", "Si", "Si", "Si", "Si", "Si", "Si", "Si", "Si", "C", "C", "C", "C", "C", "C", "C", "C", "C", "Si", "Si", "Si", "Si", "Si", "Si", "Si", "Si", "Si", "C", "C", "C", "C", "C", "C", "C", "C", "C", "Si", "Si", "Si", "Si", "Si", "Si", "Si", "Si", "Si", "C", "C", "C", "C", "C", "C", "C", "C", "C", "Si", "Si", "Si", "Si", "Si", "Si", "Si", "Si", "Si", "C", "C", "C", "C", "C", "C", "C", "C", "C", "Si", "Si", "Si", "Si", "Si", "Si", "Si", "Si", "Si", "C", "C", "C", "C", "C", "C", "C", "C", "C", "Y", "Y", "Si", "Y", "Y", "Y", "Si", "Sn", "Y", "Sn", "Y", "Sn", "Y", "Y", "Y", "Sn", "Sn", "Sn", "Sn", "Y", "Y", "Y", "Y", "Y", "Sn", "Sn", "Y", "Sn", "Y", "Y", "Y", "Y"], "cartesian_positions_angstrom": [[9.881, 6.836, -16.14], [4.613, 3.176, -15.651], [10.539, 3.313, -15.827], [7.064, 1.24, -15.531], [0.802, 0.053, -15.413], [7.299, 5.152, -14.767], [10.664, 5.781, -13.795], [3.591, 0.328, -13.613], [4.43, 6.32, -12.874], [6.572, 0.205, -12.751], [2.846, 3.347, -12.686], [9.302, 1.81, -12.796], [6.012, 3.088, -12.635], [6.586, 5.387, -12.487], [9.108, 5.331, -11.216], [6.226, 5.38, -10.568], [9.24, 0.046, -10.431], [10.815, 8.0, -10.368], [7.712, 7.995, -10.429], [7.73, 2.62, -10.341], [4.545, 2.624, -10.266], [12.255, 5.308, -10.309], [1.564, 2.695, -10.251], [4.631, 6.202, -9.938], [6.138, 3.569, -9.879], [9.23, 3.486, -9.752], [10.806, 6.263, -9.793], [1.568, 0.898, -9.775], [7.605, 6.276, -9.765], [4.638, 0.863, -9.72], [7.716, 0.878, -9.711], [3.086, 3.566, -9.638], [7.681, 6.219, -7.934], [10.755, 6.219, -7.924], [9.227, 3.555, -7.896], [4.623, 6.21, -7.927], [6.156, 3.562, -7.913], [1.548, 0.89, -7.864], [7.693, 0.88, -7.845], [4.625, 0.875, -7.844], [3.078, 3.559, -7.783], [7.688, 4.447, -7.28], [6.137, 7.102, -7.264], [4.636, 4.45, -7.254], [12.319, 7.083, -7.265], [6.153, 1.796, -7.253], [9.218, 7.085, -7.26], [10.752, 4.457, -7.252], [9.233, 1.77, -7.246], [3.09, 1.768, -7.232], [6.154, 1.783, -5.354], [7.696, 4.445, -5.372], [9.228, 7.095, -5.365], [9.236, 1.774, -5.362], [10.755, 4.447, -5.363], [12.307, 7.098, -5.362], [3.077, 1.77, -5.349], [4.624, 4.444, -5.352], [6.148, 7.108, -5.362], [7.693, 0.886, -4.729], [9.226, 3.546, -4.727], [10.765, 6.219, -4.726], [1.541, 0.886, -4.716], [3.071, 3.557, -4.732], [4.618, 6.215, -4.732], [4.62, 0.876, -4.726], [6.166, 3.562, -4.731], [7.686, 6.216, -4.727], [7.69, 0.888, -2.832], [9.227, 3.552, -2.832], [10.765, 6.215, -2.832], [1.538, 0.888, -2.832], [3.076, 3.552, -2.832], [4.614, 6.215, -2.832], [4.614, 0.888, -2.832], [6.152, 3.552, -2.832], [7.69, 6.215, -2.832], [0.0, 0.0, -2.209], [1.538, 2.664, -2.209], [3.076, 5.327, -2.209], [3.076, 0.0, -2.209], [4.614, 2.664, -2.209], [6.152, 5.327, -2.209], [6.152, 0.0, -2.209], [7.69, 2.664, -2.209], [9.227, 5.327, -2.209], [0.0, 0.0, -0.315], [1.538, 2.664, -0.315], [3.076, 5.327, -0.315], [3.076, 0.0, -0.315], [4.614, 2.664, -0.315], [6.152, 5.327, -0.315], [6.152, 0.0, -0.315], [7.69, 2.664, -0.315], [9.227, 5.327, -0.315], [7.69, 0.888, 0.315], [9.227, 3.552, 0.315], [10.765, 6.215, 0.315], [1.538, 0.888, 0.315], [3.076, 3.552, 0.315], [4.614, 6.215, 0.315], [4.614, 0.888, 0.315], [6.152, 3.552, 0.315], [7.69, 6.215, 0.315], [7.69, 0.888, 2.203], [9.227, 3.552, 2.203], [10.765, 6.215, 2.203], [1.538, 0.888, 2.203], [3.076, 3.552, 2.203], [4.614, 6.215, 2.203], [4.614, 0.888, 2.203], [6.152, 3.552, 2.203], [7.69, 6.215, 2.203], [6.152, 1.776, 2.826], [7.69, 4.44, 2.826], [9.227, 7.103, 2.826], [9.227, 1.776, 2.826], [10.765, 4.44, 2.826], [12.303, 7.103, 2.826], [3.076, 1.776, 2.826], [4.614, 4.44, 2.826], [6.152, 7.103, 2.826], [6.144, 1.772, 4.726], [7.686, 4.441, 4.729], [9.224, 7.104, 4.729], [9.223, 1.768, 4.728], [10.758, 4.438, 4.729], [12.295, 7.11, 4.727], [3.076, 1.778, 4.725], [4.618, 4.437, 4.726], [6.145, 7.096, 4.725], [7.684, 0.896, 5.366], [9.221, 3.544, 5.356], [10.764, 6.215, 5.355], [1.543, 0.882, 5.344], [3.08, 3.556, 5.36], [4.602, 6.212, 5.347], [4.61, 0.888, 5.365], [6.155, 3.546, 5.368], [7.685, 6.217, 5.361], [6.149, 3.534, 7.253], [4.598, 6.214, 7.237], [10.764, 6.192, 7.244], [1.534, 0.878, 7.235], [4.601, 0.89, 7.25], [9.222, 3.537, 7.255], [7.69, 6.207, 7.253], [7.706, 0.894, 7.261], [3.073, 3.547, 7.261], [6.153, -0.006, 7.805], [6.127, 5.312, 7.85], [9.23, 5.306, 7.856], [3.066, 0.001, 7.866], [0.016, -0.008, 7.88], [1.54, 2.645, 7.871], [3.079, 5.314, 7.886], [7.688, 2.672, 7.9], [4.612, 2.666, 7.906], [6.127, 5.29, 9.724], [6.155, -0.005, 9.674], [9.193, 5.318, 9.756], [7.695, 7.957, 9.768], [4.614, 7.977, 9.778], [1.53, 2.651, 9.78], [3.076, 5.317, 9.805], [4.623, 2.676, 9.812], [7.686, 2.675, 9.828], [7.662, 6.188, 10.28], [10.738, 6.242, 10.393], [4.624, 6.215, 10.415], [7.672, 0.883, 10.382], [4.644, 0.862, 10.404], [9.245, 3.533, 10.463], [3.047, 3.536, 10.483], [1.548, 0.868, 10.496], [6.153, 3.555, 10.537], [10.639, 4.683, 12.223], [3.284, 1.726, 12.156], [4.013, 6.525, 12.326], [9.064, 1.55, 12.289], [6.726, 5.994, 12.375], [6.23, 0.056, 12.422], [6.178, 3.114, 12.564], [8.828, 6.785, 14.423], [4.427, 4.816, 14.403], [1.702, 2.695, 14.655], [7.787, 3.776, 15.016], [7.745, 0.324, 15.47], [4.86, 1.727, 15.282], [1.662, -0.419, 16.062], [10.997, 5.342, 16.287], [6.516, 2.234, 19.563], [8.306, 5.244, 18.03], [13.049, 6.953, 18.319], [2.936, 2.114, 17.977], [9.02, 2.145, 18.015], [5.301, -0.023, 18.186], [5.284, 4.107, 18.001], [2.006, -0.422, 19.662], [11.128, 4.867, 19.749], [10.213, 2.333, 21.401], [4.751, 5.483, 21.216], [7.692, 4.244, 21.169], [9.45, 7.156, 21.45], [4.222, 2.313, 21.478], [7.8, 0.298, 21.44], [1.898, -0.222, 23.06], [11.544, 5.117, 23.35]]}, "structure_relaxed_in_r2scan": {"lattice_angstrom": [[9.227, 0.0, 0.0], [4.614, 7.991, 0.0], [-1.489, -0.97, 40.228]], "species": ["Sn", "Sn", "Y", "Y", "Sn", "Y", "Sn", "Y", "Y", "Si", "Sn", "Y", "Y", "C", "Y", "Si", "Si", "Si", "Si", "Si", "Si", "Si", "Si", "C", "C", "C", "C", "C", "C", "C", "C", "C", "Si", "Si", "Si", "Si", "Si", "Si", "Si", "Si", "Si", "C", "C", "C", "C", "C", "C", "C", "C", "C", "Si", "Si", "Si", "Si", "Si", "Si", "Si", "Si", "Si", "C", "C", "C", "C", "C", "C", "C", "C", "C", "Si", "Si", "Si", "Si", "Si", "Si", "Si", "Si", "Si", "C", "C", "C", "C", "C", "C", "C", "C", "C", "Si", "Si", "Si", "Si", "Si", "Si", "Si", "Si", "Si", "C", "C", "C", "C", "C", "C", "C", "C", "C", "Si", "Si", "Si", "Si", "Si", "Si", "Si", "Si", "Si", "C", "C", "C", "C", "C", "C", "C", "C", "C", "Si", "Si", "Si", "Si", "Si", "Si", "Si", "Si", "Si", "C", "C", "C", "C", "C", "C", "C", "C", "C", "Si", "Si", "Si", "Si", "Si", "Si", "Si", "Si", "Si", "C", "C", "C", "C", "C", "C", "C", "C", "C", "Si", "Si", "Si", "Si", "Si", "Si", "Si", "Si", "Si", "C", "C", "C", "C", "C", "C", "C", "C", "C", "Y", "Y", "Si", "Y", "Y", "Y", "Si", "Sn", "Y", "Sn", "Y", "Sn", "Y", "Y", "Y", "Sn", "Sn", "Sn", "Sn", "Y", "Y", "Y", "Y", "Y", "Sn", "Sn", "Y", "Sn", "Y", "Y", "Y", "Y"], "cartesian_positions_angstrom": [[9.74, 6.508, -16.319], [4.672, 3.175, -15.564], [10.567, 3.32, -15.639], [7.014, 1.116, -15.491], [0.829, 0.104, -15.392], [7.211, 5.142, -14.812], [10.668, 5.9, -13.844], [3.58, 0.337, -13.543], [4.431, 6.306, -12.842], [6.578, 0.222, -12.724], [2.813, 3.399, -12.651], [9.327, 1.764, -12.698], [6.062, 3.095, -12.59], [6.568, 5.377, -12.475], [9.104, 5.308, -11.201], [6.23, 5.375, -10.545], [9.235, 0.014, -10.405], [10.81, 7.999, -10.357], [7.708, 8.001, -10.492], [7.745, 2.637, -10.324], [4.536, 2.633, -10.253], [12.25, 5.279, -10.271], [1.546, 2.719, -10.245], [4.618, 6.181, -9.927], [6.139, 3.556, -9.866], [9.23, 3.504, -9.702], [10.808, 6.251, -9.786], [1.56, 0.906, -9.794], [7.602, 6.282, -9.767], [4.628, 0.871, -9.732], [7.714, 0.878, -9.707], [3.078, 3.554, -9.604], [7.687, 6.22, -7.94], [10.746, 6.208, -7.919], [9.228, 3.564, -7.866], [4.616, 6.215, -7.908], [6.157, 3.553, -7.901], [1.538, 0.894, -7.873], [7.708, 0.886, -7.84], [4.615, 0.874, -7.853], [3.074, 3.552, -7.762], [7.68, 4.447, -7.27], [6.144, 7.105, -7.272], [4.633, 4.45, -7.251], [12.305, 7.088, -7.263], [6.156, 1.782, -7.254], [9.221, 7.093, -7.256], [10.758, 4.452, -7.222], [9.237, 1.781, -7.225], [3.079, 1.763, -7.22], [6.154, 1.78, -5.354], [7.686, 4.443, -5.367], [9.226, 7.098, -5.362], [9.232, 1.776, -5.345], [10.758, 4.449, -5.341], [12.306, 7.096, -5.361], [3.076, 1.766, -5.336], [4.627, 4.448, -5.348], [6.147, 7.104, -5.366], [7.689, 0.885, -4.725], [9.223, 3.554, -4.718], [10.765, 6.22, -4.718], [1.538, 0.884, -4.715], [3.079, 3.554, -4.725], [4.615, 6.217, -4.72], [4.619, 0.884, -4.721], [6.155, 3.552, -4.721], [7.685, 6.216, -4.729], [7.69, 0.888, -2.832], [9.227, 3.552, -2.832], [10.765, 6.215, -2.832], [1.538, 0.888, -2.832], [3.076, 3.552, -2.832], [4.614, 6.215, -2.832], [4.614, 0.888, -2.832], [6.152, 3.552, -2.832], [7.69, 6.215, -2.832], [0.0, 0.0, -2.209], [1.538, 2.664, -2.209], [3.076, 5.327, -2.209], [3.076, 0.0, -2.209], [4.614, 2.664, -2.209], [6.152, 5.327, -2.209], [6.152, 0.0, -2.209], [7.69, 2.664, -2.209], [9.227, 5.327, -2.209], [0.0, 0.0, -0.315], [1.538, 2.664, -0.315], [3.076, 5.327, -0.315], [3.076, 0.0, -0.315], [4.614, 2.664, -0.315], [6.152, 5.327, -0.315], [6.152, 0.0, -0.315], [7.69, 2.664, -0.315], [9.227, 5.327, -0.315], [7.69, 0.888, 0.315], [9.227, 3.552, 0.315], [10.765, 6.215, 0.315], [1.538, 0.888, 0.315], [3.076, 3.552, 0.315], [4.614, 6.215, 0.315], [4.614, 0.888, 0.315], [6.152, 3.552, 0.315], [7.69, 6.215, 0.315], [7.69, 0.888, 2.203], [9.227, 3.552, 2.203], [10.765, 6.215, 2.203], [1.538, 0.888, 2.203], [3.076, 3.552, 2.203], [4.614, 6.215, 2.203], [4.614, 0.888, 2.203], [6.152, 3.552, 2.203], [7.69, 6.215, 2.203], [6.152, 1.776, 2.826], [7.69, 4.44, 2.826], [9.227, 7.103, 2.826], [9.227, 1.776, 2.826], [10.765, 4.44, 2.826], [12.303, 7.103, 2.826], [3.076, 1.776, 2.826], [4.614, 4.44, 2.826], [6.152, 7.103, 2.826], [6.15, 1.776, 4.72], [7.688, 4.438, 4.724], [9.224, 7.104, 4.725], [9.226, 1.776, 4.718], [10.763, 4.437, 4.722], [12.3, 7.106, 4.721], [3.072, 1.777, 4.72], [4.609, 4.439, 4.723], [6.149, 7.104, 4.722], [7.69, 0.893, 5.351], [9.224, 3.548, 5.352], [10.764, 6.212, 5.347], [1.534, 0.889, 5.346], [3.074, 3.551, 5.36], [4.607, 6.216, 5.352], [4.609, 0.894, 5.35], [6.147, 3.548, 5.351], [7.684, 6.213, 5.357], [6.144, 3.543, 7.238], [4.596, 6.216, 7.24], [10.761, 6.204, 7.234], [1.536, 0.89, 7.233], [4.603, 0.896, 7.239], [9.221, 3.548, 7.246], [7.684, 6.212, 7.252], [7.691, 0.902, 7.242], [3.072, 3.552, 7.256], [6.148, -0.002, 7.812], [6.124, 5.312, 7.848], [9.229, 5.316, 7.852], [3.067, 0.01, 7.852], [0.002, 0.006, 7.86], [1.535, 2.657, 7.862], [3.068, 5.324, 7.882], [7.678, 2.678, 7.887], [4.612, 2.67, 7.892], [6.127, 5.309, 9.723], [6.145, 0.002, 9.668], [9.187, 5.33, 9.755], [7.685, 7.954, 9.754], [4.609, 7.989, 9.76], [1.518, 2.659, 9.766], [3.071, 5.323, 9.796], [4.629, 2.688, 9.807], [7.677, 2.682, 9.815], [7.666, 6.199, 10.273], [10.739, 6.246, 10.396], [4.611, 6.231, 10.414], [7.659, 0.886, 10.378], [4.636, 0.866, 10.396], [9.239, 3.536, 10.451], [3.038, 3.541, 10.469], [1.537, 0.883, 10.471], [6.148, 3.564, 10.522], [10.624, 4.662, 12.2], [3.249, 1.702, 12.112], [4.046, 6.517, 12.286], [9.027, 1.536, 12.295], [6.762, 5.918, 12.368], [6.219, 0.016, 12.412], [6.167, 3.117, 12.594], [8.813, 6.775, 14.446], [4.468, 4.947, 14.476], [1.744, 2.712, 14.693], [7.838, 3.743, 15.03], [7.772, 0.327, 15.529], [4.894, 1.767, 15.224], [1.7, -0.288, 16.096], [10.996, 5.384, 16.294], [6.604, 2.129, 19.741], [8.36, 5.311, 18.036], [13.073, 6.99, 18.288], [3.015, 2.241, 17.954], [9.048, 2.219, 18.064], [5.366, 0.066, 18.145], [5.427, 4.227, 18.021], [2.059, -0.382, 19.652], [11.172, 4.844, 19.742], [10.226, 2.268, 21.345], [4.78, 5.41, 21.235], [7.786, 4.296, 21.24], [9.463, 7.105, 21.444], [4.259, 2.258, 21.51], [7.82, 0.161, 21.542], [1.886, -0.253, 23.043], [11.392, 4.876, 23.25]]}}], "notes_on_the_results": {"notes": ["in its cell the two crystals have mixed, so the interface isn't abrupt: the barrier there is that of the mixed layer found, and not of the contact's own crystal and face, and the interface energy includes the heat of that reaction, as far as this thin cell and short search let it go", "the search could add or remove atoms at the chemical potentials given, as if from a reservoir, and the interface energy includes what that gained; had the two crystals been their only source, with pure elements left over, the same cells would give 2.09 J/m², or less if those elements reacted in turn"]}, "run_times": ["structure search with the learned potential PET-MAD (208 atoms): 808 s on 16 vCPUs (AMD EPYC).", "r²SCAN relaxation in our DFT code (208 atoms): 261 s on 16 vCPUs (AMD EPYC).", "r²SCAN single point in our DFT code (208 atoms): 1,518 s on 16 vCPUs (Intel Xeon)."]}